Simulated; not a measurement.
{"formula": "In2TeSe2", "space_group": "I4_1md", "property": "Seebeck coefficient against doping and temperature", "of": {"carriers": "electrons"}, "method": {"name": "Boltzmann equation at a constant relaxation time, on HSE06's bands with spin–orbit coupling, as our own script fitted them to its levels and r²SCAN's", "program": "The DFT code and BoltzTraP2 26.3.1"}, "notes": ["BoltzTraP2 interpolated the bands from 47 k-points that symmetry leaves distinct, and misses further points near the edges by about 1 meV.", "Each mass is that of one parabolic band with as many electrons and the same conductivity or Seebeck coefficient.", "The values without an axis are for grains of all orientations side by side.", "While one sign of carrier conducts, the coefficient depends on how the relaxation time changes with energy, and not on its length. The second set of values has scattering in proportion to the density of states, which in doped crystals missed measurements by more, nearly always falling short, and sometimes had the wrong sign.", "Doping only moves the Fermi level in the static crystal's bands, which is crude at 10²¹ per cm³. Phonon drag and polarons are left out, and whether the crystal can be so doped or so heated isn't calculated.", "The remaining notes are on the crystal's structure and ground state.", "The gap in r²SCAN+rVV10 is typically 20 to 30% too narrow, by our tests.", "With spin–orbit coupling a gap in r²SCAN+rVV10 is usually too narrow, so it needn't be nearer the real one than the gap without."], "caution": "Some of these results are doubtful; see the notes after them.", "values": {"net_doping_per_cm3": [1e+18, 1e+19, 1e+20, 1e+21], "seebeck_coefficient_microvolt_per_K": {"300 K": [-288, -117, -31, null], "600 K": [-380, -193, -70, null], "900 K": [-442, -252, -116, null]}, "seebeck_coefficient_with_scattering_by_density_of_states_microvolt_per_K": {"300 K": [-240, -79, -9, null], "600 K": [-325, -141, -15, null], "900 K": [-377, -186, -31, null]}, "seebeck_coefficient_by_axis_microvolt_per_K": {"a": {"300 K": [-289, -117, -31, null], "600 K": [-380, -193, -69, null], "900 K": [-442, -251, -114, null]}, "c": {"300 K": [-287, -117, -30, null], "600 K": [-380, -193, -71, null], "900 K": [-444, -253, -121, null]}}, "conductivity_over_relaxation_time_1e18_per_ohm_m_s": {"300 K": [0.13, 1.3, 10, null], "600 K": [0.12, 1.2, 9.7, null], "900 K": [0.11, 1.1, 8.7, null]}, "conductivity_over_relaxation_time_by_axis_1e18_per_ohm_m_s": {"a": {"300 K": [0.13, 1.3, 10, null], "600 K": [0.12, 1.2, 9.6, null], "900 K": [0.11, 1.1, 8.6, null]}, "c": {"300 K": [0.13, 1.3, 10, null], "600 K": [0.13, 1.2, 9.7, null], "900 K": [0.11, 1.1, 8.9, null]}}, "fermi_level_above_the_conduction_band_bottom_eV": {"300 K": [-0.02, 0.07, 0.33, null], "600 K": [-0.1, 0.04, 0.31, null], "900 K": [-0.2, -0.01, 0.27, null]}, "conductivity_mass_in_electron_masses": {"300 K": [0.21, 0.22, 0.28, null], "600 K": [0.23, 0.23, 0.29, null], "900 K": [0.25, 0.26, 0.32, null]}, "seebeck_mass_in_electron_masses": {"300 K": [0.2, 0.2, 0.22, null], "600 K": [0.21, 0.21, 0.26, null], "900 K": [0.22, 0.23, 0.31, null]}, "highest_power_factor_over_relaxation_time_1e10_W_per_m_K2_s": {"300 K": 2.9, "600 K": 12, "900 K": 22}, "doping_at_that_power_factor_per_cm3": {"300 K": 3e+20, "600 K": 3e+20, "900 K": 4e+20}, "seebeck_coefficient_at_that_power_factor_microvolt_per_K": {"300 K": -39, "600 K": -74, "900 K": -96}, "with_a_coefficient_of_at_least_100_microvolt_per_K": {"highest_power_factor_over_relaxation_time_1e10_W_per_m_K2_s": {"300 K": 1.8, "600 K": 4.9, "900 K": 20}, "doping_at_that_power_factor_per_cm3": {"300 K": 8e+18, "600 K": 3e+19, "900 K": 3e+20}, "seebeck_coefficient_at_that_power_factor_microvolt_per_K": {"300 K": -134, "600 K": -130, "900 K": -100}}, "gap_of_these_bands_eV": 2.02}, "structure": {"cell": {"a": 7.698, "c": 11.441}, "sites": [["In", "8b", 0, 0.2301, 0], ["Te", "4a", 0, 0, 0.5944], ["Se", "8b", 0, 0.2458, 0.2265]], "relaxed_in": "r²SCAN+rVV10", "starting_structure": "a calculated one, made by putting other elements into a structure from the Materials Project or the Crystallography Open Database and relaxing it with the learned potential PET-OMat"}, "ground_state": {"method": "r²SCAN+rVV10", "program": "dft", "energy_above_hull_meV_per_atom": 9, "magnetic_order": "none"}, "notes_on_the_results": {"notes": ["The bands are r²SCAN's, corrected by a fit to HSE06's own levels at 35 k-points. Near the edges the fit misses a point that is left out of it by about 3 meV, on average.", "The bands have a gap of 2.02 eV, against a gap of 1.65 eV in r²SCAN with spin–orbit coupling.", "Within 0.3 eV of their bottom, the conduction bands have minima at Γ (one valley).", "A null Seebeck coefficient at one doping is where the Fermi level would lie over 0.5 eV beyond the gap, which wasn't calculated.", "The highest power factor is sought among the dopings of 10¹⁷ to 10²¹ per cm³ that give the coefficient the carriers' own sign, and leave the Fermi level within 0.5 eV of the gap. At 300, 600 and 900 K it is still rising at one of those limits. At 300, 600 and 900 K its coefficient is under 100 μV/K in size, so the carriers' own conduction of heat would leave a poor thermoelectric."], "on_the_method": {"known_error": "In our only tests with gaps over 1 eV in r²SCAN, on three oxides and TiCoSb, whose gaps reach 2.2 eV, it fell short of all 14 measured coefficients, typically by a third."}}, "run_times": {"this_property": ["r²SCAN single point, 2 runs (10 atoms): 5 s (3×3×3 k-mesh) and 22 s (5×5×5 k-mesh) on 4 vCPUs.", "r²SCAN single point with band energies (10 atoms, 3×3×3 k-mesh, bands at 42 k-points): 10 s on 16 vCPUs (Intel Xeon).", "r²SCAN single point with band energies (10 atoms, 3×3×3 k-mesh, bands at 3 k-points): 6 s on 4 vCPUs (AMD EPYC 9R45).", "r²SCAN+SOC single point with band energies, 3 runs (10 atoms, 3×3×3 k-mesh): from 22 s (bands at 15 k-points) to 32 s (bands at 31 k-points) on 16 vCPUs (AMD EPYC), summing to 77 s.", "r²SCAN+SOC single point with band energies, 3 runs (10 atoms, 3×3×3 k-mesh): from 37 s (bands at 4 k-points) to 48 s (bands at 5 k-points) on 4 vCPUs (AMD EPYC), summing to 2.1 min.", "Gaussian-process model of a hybrid's correction to the bands, 3 runs: 1 s each on 4 vCPUs (AMD EPYC), summing to 3 s.", "HSE06+SOC single point with band energies, 3 runs (10 atoms, 16 k-points, light settings): from 2.1 min to 3.8 min (both of those: bands at 9 k-points) on 32 vCPUs (AMD EPYC), summing to 8.8 min.", "BoltzTraP2, band interpolation and Boltzmann transport (10 atoms, 16 bands, 47 irreducible k-points): 5 s on 4 vCPUs (AMD EPYC).", "BoltzTraP2, band interpolation and search for valleys (10 atoms, 16 bands, 47 irreducible k-points): 5 s on 4 vCPUs (AMD EPYC).", "Together these used 5.3 vCPU-hours."]}}